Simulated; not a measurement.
{"formula": "TiRh3", "space_group": "Pm-3m", "property": "relaxed structure and ground state", "method": {"name": "PBEsol", "program": "dft", "in_general": "The crystal is relaxed with density functional theory in a plane-wave PAW code, using PBEsol, a GGA functional, with spin. DFT starts from a learned potential's guess (PET-MAD or PET-OMat) where that lies near the starting structure, and from the starting structure too where the guess goes far. A few collinear magnetic orders are tried wherever a moment survives, and the relaxation keeps the starting symmetry unless such an order lowers it. All this is at 0 K, for perfectly ordered crystals, without zero-point energy, spin–orbit coupling, a Hubbard U or long-range dispersion forces."}, "structure": {"cell": {"a": 3.8}, "sites": [["Ti", "1a", 0, 0, 0], ["Rh", "3c", 0, 0.5, 0.5]], "relaxed_in": "PBEsol", "starting_structure": "a measured one from the Crystallography Open Database", "before_relaxation": {"space_group": "Pm-3m", "cell": {"a": 3.822}, "sites": [["Ti", "1a", 0, 0, 0], ["Rh", "3c", 0, 0.5, 0.5]]}}, "values": {"volume_Å3_per_atom": 13.71, "density_g_per_cm3": 10.8, "formation_energy_eV_per_atom": -0.639, "band_gap_eV": 0.0, "magnetic_order": "none"}, "measured": ["Measured at an unlisted temperature: a = 3.822 Å (Transactions of the American Institute of Mining, Metallurgical and Petroleum Engineers 215, 976, 1959; COD 1537861). The relaxed volume is 1.7% smaller."], "notes_on_the_results": {"notes": ["Relaxed TiRh₃: space group Pm-3m, 4 atoms in the primitive cell, 13.71 Å³ per atom, 10.80 g/cm³", "Neighbours: Ti has 12 Rh at 2.69 Å [cuboctahedron]. Rh has 4 Ti at 2.69 Å and 8 Rh at 2.69 Å [cuboctahedron]. The shortest Ti–Ti distance is 3.80 Å.", "Formation energy: −0.639 eV per atom, from ω-Ti (space group P6/mmm; PBEsol puts this form 14 meV per atom lower than hcp Ti) and fcc Rh (space group Fm-3m).", "Magnetism: no moments. No lower state came from starting with parallel or opposed spins.", "Band gap (PBEsol): none, so it is a metal. The density of states at the Fermi level, averaged over about 0.1 eV, is 0.87 per eV per atom."]}, "run_times": {"this_calculation": ["PBEsol single point, 11 runs: from 3 s (4 atoms, 256 k-points, spin-polarised) to 10 s (8 atoms, 432 k-points, spin-polarised, light settings) on 4 vCPUs (Intel Xeon), summing to 55 s.", "PBEsol relaxation, 2 runs (4 atoms, 5 steps): 4 s (686 k-points) and 10 s (4,000 k-points) on 4 vCPUs (Intel Xeon).", "PBEsol single point with band energies (4 atoms, 864 k-points, bands at 140 k-points): 7 s on 4 vCPUs (Intel Xeon).", "Together these used 5.1 vCPU-minutes."]}}